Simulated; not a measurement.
{"material": "amorphous SiO₂/largely crystalline HfO₂ with an oxide layer of 50% Ce and 50% Y", "family": "dipole layers between amorphous silica and largely crystalline hafnia", "design": {"dopant": "Y", "codopant": "Ce", "share": 50}, "added_cations_1e14_per_cm2": {"Ce": 3.63, "Y": 3.63}, "method": "Learned potentials made this structure. NEP89 quenched the two films, and PET-MAD relaxed them, and then, with every mass set to 25 u, melted the middle of the stack at 5000 K, held it at 3200 K for 4.5 ps, cooled it to 1400 K in 9 ps and then to 100 K, and relaxed it. r²SCAN at 500 eV (PAW, Γ point, dipole correction) then relaxed it for up to 12 steps, towards 0.12 eV/Å. Atoms tagged 0 stayed where the potentials put them, and those tagged 2 moved as one body. The undoped stacks' and crystalline oxides' values were calculated beforehand in the DFT code, with the same PAW files. A threshold shift is the vacuum step of a blank, which is the same stack with a layer of HfO₂, less this stack's.", "check_against_measurements": "This method missed its check: for six elements, differences between mean shifts were 0.32 V off, where 0.25 was allowed and predicting no change gives 0.44. That supports a large change's direction, and not its size. The other quantities are unchecked. No measured shift was compared for Ce. Measured with Y alone, in other stacks: −0.14 V for 0.1 nm of its oxide, and −0.22 V for 0.7 nm (Zheng et al., IEEE Transactions on Electron Devices, 2022).", "limits": "There is no silicon channel, gate metal or fixed charge, and the layer was put at the interface by hand. The potentials have no explicit long-range electrostatics. PET-MAD's energies favour large dipoles more than r²SCAN's do, so it probably exaggerates differences between layers. The slab's free faces can set its gap. The melt's height is fixed by an assumed volume for each oxide, which the added thickness mostly repeats.", "note": "This is one small glass. Its step scatters from glass to glass by 0.6 to 1.2 V, depending on the layer, so only the mean of many is a prediction. A state's shares are as the DFT code divides it among the atoms, and another division would give other shares.", "zero_of_the_shifts": "The blank only adds HfO₂ to HfO₂, which should shift nothing, yet its vacuum step lies 0.26 ± 0.05 V from that of the stack with no layer, for an unknown cause. So the zero of these shifts is unsure by about that much, and those from the blank were mostly more negative than the measured ones.", "threshold_shift_of_all_cells_V": {"mean": -0.413, "standard_error": 0.062, "cells": 125, "mean_from_the_stack_with_no_layer": -0.145}, "r2SCAN": {"vacuum_step_hafnia_less_silica_eV": -1.729, "slab_gap_eV": 1.657, "highest_filled_state_shares": {"Si": 0.01, "O": 0.95, "Hf": 0.02, "Y": 0.02, "Ce": 0.01}, "lowest_empty_state_shares": {"Si": 0.0, "O": 0.04, "Hf": 0.0, "Y": 0.0, "Ce": 0.96}, "threshold_shift_V": -0.246, "largest_force_left_eV_per_angstrom": 0.072, "dopants": {"Ce": {"effective_coordination_number": 6.01, "oxygen_bond_angstrom": 2.261, "share_of_its_oxygens_on_Si": 0.2, "share_of_its_oxygens_on_Hf": 0.75}, "Y": {"effective_coordination_number": 5.29, "oxygen_bond_angstrom": 2.268, "share_of_its_oxygens_on_Si": 0.38, "share_of_its_oxygens_on_Hf": 0.62}}, "Si_O_Si_bridges": 43, "oxygens_on_one_Si": 10, "O_O_bonds": 0}, "structure_from_the_learned_potentials": {"cell_angstrom": [10.5, 10.5, 30.0], "elements": "Si Si O O O Si O Si Si O O Si O O Si O O O O O O Si O O Si Si Si Si O O O Si O O O O Si O Si O O O O O Si O O O Si O O Si O Si O O Si O O O Si O Si O O O O O Si O Si O O O O Hf O Hf O Hf O O Hf O Hf Hf O O Hf O O O Hf O Hf O Hf O O O Hf O Hf O Hf Hf O Hf O O O O O O O O O O O O Hf O O O O Hf Hf O O Hf O O O Hf Hf Hf O Hf O O Hf O O O O O O Y O O Y Ce Y O O Ce O Ce O O O O Ce O Y O", "tags": "0110110001000111101101101011110110011101111111001001001110100000110001002121111122221222211212122111112211122121112121212212121212222122211122111111111111111111111111", "positions_angstrom": [[5.265, 9.789, 6.538], [7.585, 5.74, 9.63], [2.778, 5.544, 12.61], [4.364, 3.748, 6.943], [8.608, 5.044, 10.676], [0.032, 2.879, 14.679], [2.082, 4.79, 7.593], [4.171, 7.804, 8.551], [0.012, 1.104, 7.265], [10.343, 7.941, 12.208], [4.382, 6.175, 8.271], [0.307, 8.926, 6.273], [2.952, 1.602, 7.748], [9.955, 2.115, 13.372], [10.449, 9.018, 11.024], [6.833, 2.132, 14.079], [0.464, 4.752, 11.677], [5.263, 8.869, 7.915], [6.625, 2.979, 11.318], [5.382, 0.877, 12.219], [6.665, 4.502, 9.063], [2.847, 9.368, 10.733], [1.79, 2.923, 9.499], [0.81, 10.486, 6.376], [7.065, 1.211, 15.474], [8.231, 9.89, 6.51], [9.55, 7.205, 13.367], [6.674, 6.816, 12.309], [4.168, 3.637, 13.573], [4.234, 6.617, 18.597], [0.596, 0.721, 8.763], [9.93, 4.154, 10.594], [5.124, 4.49, 16.692], [3.448, 6.298, 5.902], [4.139, 8.991, 5.612], [6.276, 8.221, 12.924], [1.25, 5.144, 13.006], [8.01, 0.945, 12.088], [2.056, 1.378, 9.081], [1.378, 8.803, 10.343], [9.291, 8.483, 10.037], [6.25, 6.702, 15.675], [6.781, 6.736, 10.658], [9.599, 3.921, 15.517], [9.539, 1.405, 11.971], [3.125, 9.376, 12.288], [1.498, 8.148, 5.482], [10.365, 4.466, 9.07], [6.655, 1.772, 12.436], [6.758, 9.815, 5.851], [2.825, 8.132, 7.693], [5.74, 3.496, 10.035], [8.307, 6.558, 8.362], [2.994, 7.885, 6.085], [3.916, 8.298, 10.057], [2.865, 0.396, 10.08], [4.25, 4.757, 12.395], [8.932, 0.849, 6.902], [10.334, 0.051, 11.576], [9.318, 9.075, 5.584], [3.603, 5.219, 7.163], [0.397, 2.699, 7.154], [4.455, 2.186, 7.549], [5.073, 0.924, 6.712], [4.474, 4.222, 10.842], [9.713, 2.572, 10.848], [5.297, 2.321, 8.948], [10.45, 8.149, 7.692], [1.056, 3.74, 8.263], [5.527, 5.712, 12.746], [9.045, 8.014, 8.521], [8.076, 9.159, 7.943], [2.086, 5.662, 24.458], [3.809, 9.833, 18.933], [9.081, 5.662, 24.455], [7.752, 8.179, 15.765], [2.009, 9.777, 16.861], [3.9, 5.586, 20.374], [5.591, 6.962, 20.743], [7.294, 0.721, 20.378], [9.074, 2.852, 24.514], [2.08, 0.411, 24.464], [0.332, 1.703, 24.092], [0.336, 0.45, 22.509], [9.101, 3.166, 19.199], [9.088, 9.541, 22.995], [9.086, 0.413, 24.466], [0.332, 3.176, 22.706], [3.833, 6.952, 24.09], [5.334, 1.73, 19.894], [7.501, 2.031, 18.809], [5.583, 8.102, 24.517], [7.327, 5.794, 20.337], [5.579, 0.411, 24.451], [9.026, 8.497, 19.126], [7.341, 0.444, 22.508], [2.084, 4.289, 22.987], [9.138, 6.992, 20.571], [2.013, 4.488, 20.755], [0.245, 4.54, 18.731], [5.681, 3.082, 18.347], [5.572, 9.919, 20.935], [9.079, 4.287, 22.989], [7.319, 5.698, 22.508], [0.388, 5.919, 20.305], [3.731, 0.604, 20.476], [0.163, 1.933, 18.537], [5.576, 4.291, 22.991], [2.086, 2.854, 24.515], [0.14, 7.136, 18.475], [2.083, 8.104, 24.516], [8.899, 9.055, 17.099], [2.02, 9.843, 20.891], [2.129, 1.798, 20.194], [7.338, 8.422, 22.705], [4.867, 8.454, 16.92], [5.578, 5.66, 24.469], [9.157, 1.803, 20.68], [3.821, 0.442, 22.503], [9.005, 4.476, 20.772], [5.584, 9.533, 22.987], [5.576, 2.852, 24.515], [2.158, 6.947, 20.208], [3.834, 8.418, 22.698], [7.368, 7.193, 18.787], [3.828, 1.702, 24.084], [2.045, 3.274, 18.727], [3.83, 3.166, 22.69], [8.164, 6.394, 12.999], [7.332, 6.951, 24.092], [0.336, 8.422, 22.695], [0.338, 5.699, 22.503], [7.326, 3.172, 22.696], [0.365, 0.6, 20.381], [0.336, 6.955, 24.086], [2.085, 9.54, 22.989], [3.838, 5.695, 22.506], [4.384, 6.44, 16.638], [0.206, 9.778, 18.857], [5.725, 4.486, 20.795], [7.329, 1.705, 24.086], [9.088, 8.102, 24.518], [3.901, 4.024, 19.073], [6.518, 10.147, 15.307], [1.293, 3.864, 14.047], [9.086, 9.777, 20.835], [9.143, 8.358, 14.412], [7.402, 4.854, 16.003], [3.421, 1.985, 17.596], [0.276, 6.174, 13.908], [10.391, 0.362, 16.825], [2.029, 8.332, 18.407], [0.389, 5.692, 16.546], [8.781, 6.425, 16.25], [0.943, 1.857, 15.532], [3.218, 2.954, 15.387], [6.02, 1.921, 16.596], [4.188, 0.045, 16.764], [3.774, 0.812, 14.903], [2.397, 6.81, 16.525], [2.039, 4.099, 16.819], [8.587, 1.264, 15.956], [5.618, 8.417, 19.217], [7.327, 9.798, 19.005], [4.862, 9.786, 13.381], [7.398, 4.458, 18.437]]}, "structure_after_r2SCAN": {"cell_angstrom": [10.5, 10.5, 30.0], "elements": "Si Si O O O Si O Si Si O O Si O O Si O O O O O O Si O O Si Si Si Si O O O Si O O O O Si O Si O O O O O Si O O O Si O O Si O Si O O Si O O O Si O Si O O O O O Si O Si O O O O Hf O Hf O Hf O O Hf O Hf Hf O O Hf O O O Hf O Hf O Hf O O O Hf O Hf O Hf Hf O Hf O O O O O O O O O O O O Hf O O O O Hf Hf O O Hf O O O Hf Hf Hf O Hf O O Hf O O O O O O Y O O Y Ce Y O O Ce O Ce O O O O Ce O Y O", "tags": "0110110001000111101101101011110110011101111111001001001110100000110001002121111122221222211212122111112211122121112121212212121212222122211122111111111111111111111111", "positions_angstrom": [[5.265, 9.789, 6.538], [7.611, 5.719, 9.615], [2.808, 5.42, 12.538], [4.364, 3.748, 6.943], [8.591, 4.956, 10.661], [0.066, 2.624, 14.497], [2.082, 4.79, 7.593], [4.171, 7.804, 8.551], [0.012, 1.104, 7.265], [10.52, 7.715, 12.052], [4.382, 6.175, 8.271], [0.307, 8.926, 6.273], [2.952, 1.602, 7.748], [9.895, 1.99, 13.188], [10.514, 8.9, 10.961], [6.821, 1.904, 13.921], [0.467, 4.575, 11.622], [5.263, 8.869, 7.915], [6.622, 2.917, 11.284], [5.406, 0.697, 11.99], [6.665, 4.502, 9.063], [2.83, 9.35, 10.68], [1.796, 2.923, 9.498], [0.81, 10.486, 6.376], [7.0, 0.952, 15.308], [8.231, 9.89, 6.51], [9.696, 7.061, 13.246], [6.784, 6.695, 12.298], [4.267, 3.554, 13.475], [4.099, 6.253, 18.237], [0.596, 0.721, 8.763], [9.899, 4.044, 10.545], [5.058, 4.141, 16.467], [3.448, 6.298, 5.902], [4.139, 8.991, 5.612], [6.494, 8.049, 13.115], [1.3, 4.954, 12.914], [7.998, 0.787, 11.867], [2.056, 1.378, 9.081], [1.404, 8.758, 10.192], [9.274, 8.446, 10.044], [6.2, 6.3, 15.385], [6.853, 6.746, 10.656], [9.612, 3.611, 15.352], [9.523, 1.263, 11.799], [3.05, 9.297, 12.245], [1.498, 8.148, 5.482], [10.365, 4.466, 9.07], [6.659, 1.61, 12.274], [6.758, 9.815, 5.851], [2.825, 8.132, 7.693], [5.762, 3.475, 10.005], [8.307, 6.558, 8.362], [2.994, 7.885, 6.085], [3.955, 8.303, 10.06], [2.856, 0.393, 10.085], [4.296, 4.679, 12.318], [8.932, 0.849, 6.902], [10.38, -0.083, 11.542], [9.318, 9.075, 5.584], [3.603, 5.219, 7.163], [0.397, 2.699, 7.154], [4.455, 2.186, 7.549], [5.073, 0.924, 6.712], [4.481, 4.189, 10.764], [9.679, 2.448, 10.689], [5.297, 2.321, 8.948], [10.45, 8.149, 7.692], [1.056, 3.74, 8.263], [5.56, 5.659, 12.642], [9.045, 8.014, 8.521], [8.076, 9.159, 7.943], [2.009, 5.126, 24.054], [3.741, 9.357, 18.567], [9.005, 5.126, 24.051], [7.65, 7.843, 15.292], [2.0, 9.386, 16.516], [3.792, 5.17, 19.982], [5.523, 6.433, 20.359], [7.196, 0.253, 20.008], [8.998, 2.317, 24.11], [2.003, -0.124, 24.06], [0.256, 1.168, 23.688], [0.26, -0.086, 22.105], [9.049, 2.684, 18.828], [9.011, 9.005, 22.591], [9.01, -0.123, 24.062], [0.255, 2.64, 22.302], [3.757, 6.416, 23.687], [5.197, 1.23, 19.495], [7.37, 1.665, 18.565], [5.506, 7.566, 24.114], [7.289, 5.329, 19.935], [5.502, -0.125, 24.047], [8.949, 8.047, 18.701], [7.264, -0.091, 22.104], [2.007, 3.753, 22.583], [9.056, 6.517, 20.185], [1.896, 3.993, 20.378], [0.147, 4.095, 18.368], [5.624, 2.798, 18.173], [5.49, 9.426, 20.55], [9.002, 3.751, 22.585], [7.243, 5.162, 22.104], [0.292, 5.446, 19.937], [3.634, 0.128, 20.104], [0.113, 1.471, 18.176], [5.5, 3.756, 22.587], [2.009, 2.318, 24.111], [0.074, 6.706, 18.112], [2.007, 7.568, 24.113], [8.728, 8.677, 16.731], [1.935, 9.315, 20.468], [2.038, 1.314, 19.858], [7.261, 7.886, 22.302], [4.806, 8.073, 16.555], [5.502, 5.124, 24.065], [9.101, 1.299, 20.298], [3.745, -0.093, 22.099], [8.955, 3.981, 20.405], [5.507, 8.997, 22.584], [5.499, 2.316, 24.111], [2.078, 6.455, 19.854], [3.758, 7.882, 22.294], [7.296, 6.741, 18.409], [3.752, 1.166, 23.68], [1.915, 2.829, 18.404], [3.754, 2.63, 22.286], [8.278, 6.253, 12.93], [7.256, 6.415, 23.689], [0.26, 7.886, 22.292], [0.261, 5.163, 22.1], [7.249, 2.636, 22.292], [0.284, 0.111, 19.979], [0.26, 6.42, 23.682], [2.008, 9.004, 22.585], [3.761, 5.159, 22.103], [4.324, 6.068, 16.278], [0.124, 9.33, 18.424], [5.712, 3.928, 20.27], [7.252, 1.17, 23.683], [9.012, 7.566, 24.114], [3.77, 3.596, 18.751], [6.44, 9.912, 15.082], [1.331, 3.643, 13.912], [9.017, 9.268, 20.43], [9.296, 8.265, 14.22], [7.383, 4.503, 15.75], [3.259, 1.571, 17.259], [0.362, 5.994, 13.82], [10.327, -0.108, 16.395], [1.98, 7.91, 18.066], [0.33, 5.36, 16.25], [8.733, 6.13, 15.815], [0.933, 1.517, 15.269], [3.255, 2.644, 15.191], [5.917, 1.631, 16.379], [4.137, -0.316, 16.488], [3.795, 0.568, 14.633], [2.342, 6.482, 16.184], [2.033, 3.786, 16.56], [8.517, 0.997, 15.803], [5.564, 7.955, 18.842], [7.228, 9.379, 18.619], [4.896, 9.62, 13.18], [7.422, 4.075, 18.073]]}, "run_times": ["melt and quench of 2 cells with the learned potential PET-MAD, 64 runs (166 atoms): 2,122 to 6,489 s each on 4 vCPUs (AMD EPYC, Intel Xeon).", "r²SCAN relaxation, 128 runs (166 atoms): 437 to 18,633 s each on 16 vCPUs (AMD EPYC, Intel Xeon).", "HSE06 single point, 4 runs (166 atoms): 492 to 839 s each on 16 vCPUs (AMD EPYC)."]}